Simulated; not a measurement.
{"formula": "ZnInGaSeS3", "space_group": "P1", "property": "second-order optical susceptibility", "method": {"name": "r²SCAN perturbation theory to third order, for the electrons at low frequency with the ions held", "program": "The DFT code, with our own scripts for the figures over directions", "known_error": "In our tests on 17 crystals with gaps over 1.5 eV in r²SCAN, a main entry was typically 15% from the one measured with infrared light and at worst 3 times it, in NaNO₂, and small entries were far rougher."}, "notes": ["The response has local fields but no excitons, and keeps r²SCAN's own gap, which is about 2.2 eV on its k-mesh, though a mesh can miss the band edges.", "d is half of χ⁽²⁾, in Voigt's notation with x along a, y along b and z normal to both. Symmetry, and Kleinman's at low frequency, gives the entries that aren't listed, and all change sign in the inverted crystal.", "A powder's d is Kurtz and Perry's root mean square over orientations, which ignores phase matching. The largest d is a size, without its sign.", "The remaining notes are on the crystal's structure and ground state.", "The gap in r²SCAN is typically 20 to 30% too narrow, by our tests."], "structure": {"cell": {"a": 5.581, "b": 5.582, "c": 6.551, "alpha": 114.32, "beta": 114.32, "gamma": 90.82}, "sites": [["Zn", "1a", 0, 0, 0], ["In", "1a", 0.4949, 0.5093, 0.0043], ["Ga", "1a", 0.2546, 0.7648, 0.5099], ["Se", "1a", 0.8902, 0.3761, 0.2872], ["S", "1a", 0.1104, 0.1101, 0.7368], ["S", "1a", 0.367, 0.8976, 0.2684], ["S", "1a", 0.6203, 0.6408, 0.7368]], "relaxed_in": "r²SCAN", "starting_structure": "a calculated one from the Open Quantum Materials Database"}, "values": {"powder_d_pm_per_V": 17.7, "largest_d_with_pump_and_harmonic_polarised_alike_pm_per_V": 25.9, "light_polarised_for_that_d": "at θ = 54° from z and φ = 52° from x", "d_pm_per_V": {"d14": -20.4, "d31": 4.02, "d32": -3.44, "d23": -2.25, "d22": -1.81, "d33": -1.34, "d11": -1.25, "d16": 1.18, "d12": -0.9, "d13": 0.11}, "refractive_indices_for_light_polarised": {"at θ = 85° from z and φ = −142° from x": 2.379, "at θ = 43° from z and φ = 123° from x": 2.396, "at θ = 48° from z and φ = −48° from x": 2.406}, "miller_ratio_pm_per_V": 0.167}, "ground_state": {"method": "r²SCAN", "program": "dft", "energy_above_hull_meV_per_atom": 12, "magnetic_order": "none"}, "notes_on_the_results": {"notes": ["Miller's ratio is the powder's d over the cube of the mean linear susceptibility. The run bounds its own numerical error at 0.01 pm/V in an entry of d."]}, "run_times": {"this_property": ["r²SCAN DFPT Raman tensors and χ⁽²⁾ with their ground state (7 atoms, 4×4×4 k-mesh, 294-point k-mesh for the density and further k-points of its own for the field's response): 7.9 min on 16 vCPUs (AMD EPYC)."]}}